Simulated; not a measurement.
{"formula": "Sc6GeP2Te3", "space_group": "C2/m", "property": "plasma frequency and Fermi velocity", "method": {"name": "r²SCAN", "program": "The DFT code and BoltzTraP2 26.3.1", "known_error": "In our tests on 28 metals, its plasma frequencies missed the measured ones by 13% in the median and were mostly too high, most of all in the magnets Fe and FeSn, at 1.7 and 2.6 times the measured."}, "notes": ["BoltzTraP2 interpolated the bands from 614 irreducible k-points. The sums over the Fermi surface are at 300 K, without spin–orbit coupling. The plasma frequency is Drude's, unscreened. All electrons are taken to have one mean free path λ, which isn't calculated. Correlations that make electrons heavier are left out."], "structure": {"cell": {"a": 17.505, "b": 3.94, "c": 8.07, "beta": 105.16}, "sites": [["Sc", "4i", 0.1597, 0, 0.11], ["Sc", "4i", 0.1767, 0, 0.5609], ["Sc", "4i", 0.4906, 0, 0.7674], ["Ge", "2a", 0, 0, 0], ["P", "4i", 0.3327, 0, 0.6644], ["Te", "2c", 0, 0, 0.5], ["Te", "4i", 0.3334, 0, 0.1668]], "relaxed_in": "r²SCAN", "starting_structure": "a calculated one from the Alexandria database"}, "values": {"plasma_frequency_eV": 3.27, "rms_fermi_velocity_1e5_m_per_s": 4.96, "resistivity_times_mean_free_path_1e-16_ohm_m2": 23.7, "lowest_plasma_frequency_eV": 2.17, "highest_plasma_frequency_eV": 3.84, "resistivity_times_mean_free_path_along_best_axis_1e-16_ohm_m2": 17.3, "resistivity_times_mean_free_path_along_worst_axis_1e-16_ohm_m2": 49.8}, "ground_state": {"method": "r²SCAN", "program": "dft", "energy_above_hull_meV_per_atom": 30, "magnetic_order": "none"}, "notes_on_the_results": {"notes": ["The plasma frequency is 3.84 eV along b, 3.55 at 20° from [101] and 2.17 at 22° from [10−1], with a root mean square of 3.27. On their own k-mesh, these sums have 0.37 states per eV and atom at the Fermi level.", "The resistivity times λ is 17.3 × 10⁻¹⁶ Ω m² along b, 20.5 at 22° from [101] and 49.8 at 19° from [10−1], with a harmonic mean of 23.7."]}, "run_times": {"this_property": ["r²SCAN single point with band energies, 5 runs (12 atoms, 200 k-points): from 14 s (bands at 86 k-points) to 26 s (bands at 320 k-points) on 16 vCPUs (AMD EPYC), summing to 1.7 min.", "BoltzTraP2, band interpolation and Boltzmann transport, 3 runs (12 atoms, 4 bands): from 2 s (86 irreducible k-points) to 4 s (614 irreducible k-points) on 4 vCPUs (AMD EPYC), summing to 10 s.", "Together these used 27 vCPU-minutes."]}}